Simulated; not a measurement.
{"formula": "La2Mg16In", "space_group": "R3m", "property": "Bader charges", "method": {"name": "r²SCAN, with Bader's analysis of the density", "program": "our DFT code", "known_error": "In our tests on over 100 crystals, our DFT code's and VASP's mean charges of an element differed by 0.01 e in the median, and by about 0.3 e at most, in perchlorates, where our DFT code's match a calculation with all the electrons."}, "notes": ["A Bader charge is not an oxidation state: in a salt it's usually smaller, and in an alloy it also counts how the atoms share the space.", "Our own script averages the atoms' charges, and gives any maximum of the density on a bond between two like atoms of a non-metal or metalloid to those atoms.", "Electrons between the atoms, as in an electride, count as an atom's unless the density has a maximum there."], "caution": "Some of these results are doubtful; see the notes after them.", "values": {"mean_charges_e": {"La": 1.14, "Mg": null, "In": -2.25}, "mean_basin_volumes_Å3": {"La": 30.5, "Mg": 14.9, "In": 46.6}, "electrons_outside_the_atoms_per_formula_unit": null}, "structure": {"cell": {"a": 10.306, "c": 15.23}, "sites": [["La", "3a", 0, 0, 0], ["La", "3a", 0, 0, 0.343], ["Mg", "3a", 0, 0, 0.5785], ["Mg", "9b", 0.1646, 0.8354, 0.1581], ["Mg", "9b", 0.1663, 0.8337, 0.5047], ["Mg", "9b", 0.1705, 0.8295, 0.8512], ["Mg", "18c", 0.0331, 0.3664, 0.338], ["In", "3a", 0, 0, 0.7735]], "relaxed_in": "r²SCAN", "starting_structure": "a calculated one from the Alexandria database"}, "ground_state": {"method": "r²SCAN", "program": "our DFT code", "energy_above_hull_meV_per_atom": 9, "magnetic_order": "none"}, "notes_on_the_results": {"notes": ["The density has maxima away from the nuclei, whose 12.37 electrons per formula unit belong to no atom.", "Some are so faint that a small change of the density could remove them. Mg has +0.77 e with them and about +0.00 without, so its charge is not settled.", "The basins leave out 26% of the cell, where the density is under 0.001 electrons per bohr³ or belongs to no atom."]}, "run_times": {"this_property": ["Our DFT code, r²SCAN single point with Bader charges (19 atoms, 200 k-points): 41 s on 16 vCPUs (AMD EPYC)."]}}